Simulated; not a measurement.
{"formula": "RbSmTe2", "space_group": "R-3m", "property": "band gap", "method": {"name": "HSE06, without phonons or spin–orbit coupling, but for the values that name the coupling", "program": "our DFT code", "known_error": "In our tests on six semiconductors with 4f electrons in the core, HSE06's gap was narrower than the measured one, mostly an edge of absorption, by 0.35 eV on average and by up to 0.6."}, "notes": ["Real 4f levels can lie within the gap, and absorb light below it.", "Coordinates of k are in the reciprocal axes of the conventional cell.", "The remaining notes are on the crystal's structure and ground state.", "Sm is calculated as trivalent, with its 4f electrons held in the core, so their moment and levels are left out. Its PAW file is pslibrary's, regenerated with an added f projector that was set by agreement with VASP.", "Sm's empty 4f level may really lie below the conduction band, and narrow the gap.", "The ground state's values with spin–orbit coupling are our DFT code's without it, plus the changes that VASP finds in r²SCAN, since our DFT code can't add it with our PAW files that hold 4f electrons in the core."], "caution": "The crystal's structure or ground state is in some doubt; see the notes after the results.", "values": {"band_gap_eV": 1.9, "gap_type": "indirect", "valence_top_at": "Γ", "conduction_bottom_at": "zone-boundary point k = (0, 0.5, 1)", "least_direct_gap_eV": 2.77, "least_direct_gap_at": "zone-boundary point k = (0, 0.5, 1)", "band_gap_with_spin_orbit_eV": 1.6, "least_direct_gap_with_spin_orbit_eV": 2.55}, "structure": {"cell": {"a": 4.555, "c": 25.334}, "sites": [["Rb", "3a", 0, 0, 0], ["Sm", "3b", 0, 0, 0.5], ["Te", "6c", 0, 0, 0.2352]], "relaxed_in": "r²SCAN+rVV10", "starting_structure": "a calculated one from the Materials Project"}, "ground_state": {"method": "r²SCAN+rVV10", "program": "our DFT code", "energy_above_hull_meV_per_atom": 0, "band_gap_eV": 1.53, "band_gap_with_spin_orbit_eV": 1.23, "magnetic_order_without_4f_moments": "none"}, "notes_on_the_results": {"notes": ["The gap with spin–orbit coupling is HSE06's, less the 0.30 eV that the coupling takes from the gap in VASP's r²SCAN on this structure. That is only an estimate, and may be too wide, since VASP's band edges weren't searched for. The least direct gap with it is estimated in the same way. The coupling can't be added in our DFT code, since our PAW files with 4f electrons in the core are only scalar-relativistic.", "The remaining notes are on the crystal's structure and ground state.", "The ground state's band edges weren't searched for again with spin–orbit coupling, so its gap with that may be too wide."]}, "run_times": {"this_property": ["Our DFT code, HSE06 single point with band energies (4 atoms, 64 k-points, bands at 2 k-points): 36 s on 16 vCPUs (Intel Xeon)."]}}